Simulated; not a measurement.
{"material": "amorphous Sb₄₂Te₅₈", "family": "infrared chalcogenide glasses", "design": {"base": "Te", "second": "Sb", "second_percent": 42, "third": null, "third_percent": 0, "fourth": null, "fourth_percent": 0}, "nominal_atomic_percent": {"Sb": 42.0, "Te": 58.0}, "method": "One cell of this glass, which learned potentials quenched from the melt and DFT then relaxed. One cell's values scatter about the glass's. The melts were cooled under a load, which was chosen to bring six trial glasses near their measured densities. So fast a quench leaves more disorder than a real glass has, and the composition may really crystallise or unmix. VASP then calculated the cells in r²SCAN+rVV10 at one k-point, without spin. A cell counts as relaxed if no force is over 0.15 eV/Å. A learned potential proposes how the ions follow a strain or a field, and directions in which it slides are pinned. That can leave one cell's modulus a fifth too high. The moduli are Voigt's averages, an upper bound. Neighbours are counted within 0.4 Å of the sum of their covalent radii but not across four-membered rings, and their means are over the atoms. The mean bond length averages each kind of bond's median. The formation energy is from the elements' crystals and molecules, whose runs had their own cutoff and k-meshes, with no correction. The electrons' responses are plain r²SCAN's. The spectrum is of independent electrons on a finer mesh, with the empty bands raised by HSE06's shift. Tauc's line is fitted where α is 100,000 to 400,000 per cm. The index is at 1550 nm, from that spectrum alone. The index leaves out the defects' absorption, below the Tauc gap or under 0.25 eV in r²SCAN. A nearly gapless cell's index can be a fifth from the others'.", "check_against_measurements": {"summary": "Against measurements on chalcogenide films and glasses, this method's mean error, and its root-mean-square error in a change, were: density 3% low and 4% (32 cases, and 1 with no value); Young's modulus 14% low and 20% (32 cases); index 7% high and 11% (18 cases); dielectric constant κ 4% high and 24% (8 cases, and 2 with no value); Tauc gap 22% low and 29% (27 cases). Over amorphous materials of all sorts, they were 1% high and 2% for 50 bond lengths, and 1% high and 13% for 53 coordination numbers. Between like materials the Tauc gap did no better than predicting no change. There were too few cases to judge dielectric constant κ. No formation energy or thermal conductivity was compared.", "properties": {"density": {"bar": "met", "least_change_taken_as_resolved": "10%"}, "Young's modulus": {"bar": "missed, with an error in a change of 20%, against a bar of 13% and 44% for predicting no change", "least_change_taken_as_resolved": "22%"}, "refractive index": {"bar": "missed, with an error in a change of 11%, against a bar of 3.5% and 22% for predicting no change", "least_change_taken_as_resolved": "13%"}, "mean bond length": {"bar": "missed, with an error in a change of 2.7% among films, against a bar of 2% and 22% for predicting no change", "least_change_taken_as_resolved": "4%"}, "mean coordination number": {"bar": "missed, with an error in a change of 13% (15% among films), against a bar of 10% and 69% for predicting no change", "least_change_taken_as_resolved": "17%"}}, "failed": {"Tauc gap, between like materials": "an error in a change of 29%, against a bar of 9% and 24% for predicting no change"}}, "atoms_in_the_cell": {"Sb": 42, "Te": 58}, "density_g_per_cm3": 5.87, "youngs_modulus_gpa": 18.508, "mean_coordination": 2.58, "mean_bond_length_angstrom": 2.896, "formation_energy_ev_per_atom": -0.001, "bulk_modulus_gpa": 17.15, "shear_modulus_gpa": 7.01, "failures": [], "structure_from_the_learned_potential": {"cubic_cell_side_angstrom": 15.041, "positions_angstrom": {"Sb": [[2.445, 9.395, 4.08], [1.825, 2.072, 10.175], [1.253, 14.652, 0.024], [13.794, 13.59, 2.666], [5.998, 11.934, 9.876], [12.187, 11.259, 2.061], [0.574, 6.739, 1.607], [5.503, 7.728, 7.732], [11.382, 1.372, 1.015], [8.58, 2.645, 8.101], [14.69, 9.17, 13.026], [13.398, 7.5, 8.597], [12.214, 14.749, 7.121], [2.706, 1.96, 2.596], [12.043, 4.594, 5.124], [5.03, 13.591, 1.387], [11.539, 11.633, 13.168], [9.809, 14.09, 10.55], [4.632, 5.596, 14.58], [9.831, 3.68, 12.293], [8.91, 8.176, 4.609], [7.461, 12.661, 13.774], [3.745, 10.769, 13.17], [6.007, 11.552, 5.891], [2.321, 9.962, 9.401], [8.899, 9.898, 1.188], [6.388, 1.176, 11.633], [6.205, 0.84, 4.872], [10.801, 6.268, 11.389], [3.224, 5.846, 9.852], [9.949, 5.229, 7.592], [8.481, 5.333, 14.266], [0.702, 4.87, 12.986], [12.893, 7.845, 14.949], [4.173, 9.418, 1.657], [9.03, 13.355, 3.461], [1.295, 14.52, 6.391], [13.665, 11.964, 9.797], [8.198, 3.484, 3.202], [2.958, 3.572, 6.27], [5.13, 6.737, 2.272], [12.926, 8.889, 5.16]], "Te": [[1.211, 14.587, 12.218], [8.729, 11.474, 11.534], [14.283, 6.402, 5.992], [10.708, 11.206, 4.6], [0.613, 7.005, 11.044], [8.012, 13.852, 6.124], [3.472, 3.642, 11.89], [13.451, 2.703, 6.827], [2.476, 12.234, 0.935], [14.658, 14.852, 8.692], [6.873, 14.797, 9.211], [6.509, 3.446, 15.026], [14.638, 2.448, 11.999], [6.823, 9.82, 14.297], [4.071, 14.191, 4.017], [10.963, 1.589, 9.216], [12.866, 5.311, 13.763], [0.388, 1.787, 4.959], [1.133, 4.357, 8.595], [14.032, 11.652, 14.586], [14.117, 12.799, 5.344], [3.825, 0.97, 0.109], [4.904, 13.363, 12.618], [2.028, 4.121, 0.802], [9.763, 2.24, 5.224], [3.606, 12.17, 8.146], [10.205, 12.819, 0.564], [14.95, 9.488, 2.716], [1.412, 11.765, 11.771], [14.063, 2.29, 0.94], [4.889, 9.279, 10.957], [11.382, 7.346, 3.341], [8.569, 6.807, 9.528], [8.035, 7.205, 2.001], [2.37, 6.59, 3.8], [2.37, 8.213, 14.778], [12.44, 4.935, 9.51], [3.874, 1.229, 7.466], [2.655, 7.788, 7.509], [12.532, 9.608, 11.077], [11.689, 0.255, 3.602], [10.349, 8.628, 13.986], [7.498, 3.719, 10.681], [7.972, 5.642, 5.473], [4.762, 3.425, 3.751], [5.578, 8.631, 5.066], [7.449, 0.644, 2.213], [7.605, 10.438, 7.931], [11.187, 12.317, 8.375], [6.819, 11.419, 2.986], [5.204, 4.765, 7.778], [11.003, 8.487, 7.363], [10.488, 3.985, 1.614], [8.702, 0.451, 13.04], [14.085, 4.301, 2.991], [6.578, 6.655, 12.638], [14.93, 10.395, 7.74], [12.309, 14.135, 12.008]]}}, "structure_relaxed_by_dft": {"cubic_cell_side_angstrom": 15.241, "positions_angstrom": {"Sb": [[2.701, 9.496, 4.161], [1.638, 2.141, 10.467], [0.824, 14.489, 15.045], [13.958, 13.86, 2.75], [6.212, 12.057, 9.897], [12.465, 11.447, 2.063], [0.575, 7.216, 1.684], [5.514, 7.735, 7.756], [11.467, 1.486, 1.055], [8.812, 2.697, 8.162], [14.847, 9.2, 12.914], [13.59, 7.683, 8.807], [12.496, 14.883, 7.151], [2.598, 2.077, 2.586], [12.253, 4.647, 5.151], [4.848, 13.929, 1.346], [11.825, 12.005, 13.363], [9.982, 14.374, 10.677], [4.617, 5.675, 14.857], [9.842, 3.714, 12.432], [8.97, 8.192, 4.633], [7.662, 12.764, 13.969], [3.908, 10.868, 13.216], [6.155, 11.664, 5.857], [2.463, 10.08, 9.485], [9.152, 9.912, 1.2], [6.434, 1.108, 11.677], [6.229, 0.765, 4.938], [10.699, 6.362, 11.522], [3.401, 5.715, 10.059], [10.101, 5.327, 7.662], [8.412, 5.356, 14.399], [0.411, 4.91, 13.311], [13.154, 7.998, 15.071], [4.305, 9.583, 1.654], [9.207, 13.417, 3.526], [1.41, 14.866, 6.594], [13.883, 12.044, 9.86], [8.236, 3.375, 3.307], [2.9, 3.664, 6.357], [5.233, 6.886, 2.3], [13.084, 8.942, 5.261]], "Te": [[1.681, 14.549, 12.308], [9.065, 11.736, 11.726], [14.437, 6.464, 6.034], [10.946, 11.338, 4.538], [0.602, 7.044, 11.303], [8.114, 14.005, 6.117], [3.445, 3.606, 12.086], [13.619, 2.681, 6.946], [2.425, 12.432, 0.923], [14.82, 15.012, 8.838], [6.981, 14.918, 9.273], [6.492, 3.524, 0.116], [14.624, 2.531, 12.212], [7.111, 9.918, 14.483], [4.033, 14.391, 4.063], [11.244, 1.701, 9.224], [12.896, 5.441, 13.946], [0.435, 1.913, 5.115], [1.124, 4.464, 8.868], [14.385, 11.98, 14.748], [14.375, 13.049, 5.385], [3.647, 1.005, 0.173], [5.129, 13.452, 12.827], [1.998, 4.289, 0.899], [9.916, 2.253, 5.351], [3.781, 12.311, 8.275], [10.457, 12.936, 0.588], [0.101, 9.773, 2.867], [1.435, 11.821, 11.918], [14.138, 2.386, 0.99], [5.01, 9.401, 11.067], [11.514, 7.375, 3.472], [8.647, 6.895, 9.543], [8.166, 7.253, 2.008], [2.475, 6.68, 3.738], [2.471, 8.368, 15.036], [12.535, 5.18, 9.759], [3.722, 1.329, 7.67], [2.665, 7.842, 7.647], [12.639, 9.626, 11.07], [11.785, 0.252, 3.623], [10.621, 8.814, 14.174], [7.555, 3.659, 10.817], [8.033, 5.723, 5.616], [4.673, 3.452, 3.897], [5.678, 8.723, 5.112], [7.508, 0.641, 2.351], [7.779, 10.572, 7.938], [11.405, 12.515, 8.504], [6.991, 11.458, 3.041], [5.26, 4.789, 7.879], [11.249, 8.64, 7.469], [10.517, 4.042, 1.751], [8.757, 0.425, 13.108], [14.301, 4.339, 3.026], [6.511, 6.659, 12.755], [15.236, 10.584, 7.845], [12.407, 14.537, 12.277]]}}, "run_times": ["melt and quench on a learned NEP in LAMMPS, and an anneal on PET-MAD-S 1.6, 6 runs (100 atoms): 1,102 to 1,599 s each on 4 vCPUs (AMD EPYC).", "r²SCAN+rVV10 relaxation in VASP, 6 runs (100 atoms): 582 to 2,059 s each on 16 vCPUs (AMD EPYC, Intel Xeon).", "r²SCAN response to a field in VASP, with no result, 3 runs: 116 to 14,755 s each on 16 vCPUs (AMD EPYC).", "r²SCAN+rVV10 elastic constants in VASP, 6 runs (100 atoms): 936 to 1,760 s each on 16 vCPUs (AMD EPYC, Intel Xeon).", "HSE06 levels in VASP, 4 runs (100 atoms): 153 to 319 s each on 16 vCPUs (AMD EPYC).", "r²SCAN optical spectrum in VASP, 4 runs (100 atoms): 553 to 1,247 s each on 16 vCPUs (AMD EPYC).", "r²SCAN response to a field in VASP (100 atoms): 6,305 s on 16 vCPUs (AMD EPYC)."]}